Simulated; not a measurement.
{"formula": "Rb2Ag2NpS4", "space_group": "C2/m", "property": "Bader charges", "method": {"name": "r²SCAN+rVV10, with Bader's analysis of the density", "program": "our DFT code", "known_error": "In our tests on over 100 crystals, our DFT code's and VASP's mean charges of an element differed by 0.01 e in the median, and by about 0.3 e at most, in perchlorates, where our DFT code's match a calculation with all the electrons."}, "notes": ["Sites are numbered by element in the order of the structure's list, and are given only where an element's atoms differ by 0.05 e or more.", "A Bader charge is not an oxidation state: in a salt it's usually smaller, and in an alloy it also counts how the atoms share the space.", "Our own script averages the atoms' charges, and gives any maximum of the density on a bond between two like atoms of a non-metal or metalloid to those atoms.", "The values leave out spin–orbit coupling.", "The remaining notes are on the crystal's structure and ground state.", "A partly filled 5f shell has several states in r²SCAN, and a calculation can end in one that is up to 0.1 eV per atom above the lowest, with another gap and another ranking of the magnetic orders.", "The ground state's moments on neptunium are the spins alone, without the orbital moments that spin–orbit coupling brings. The real moments on neptunium, and their order, may be quite different, or they may vanish.", "r²SCAN puts the filled 5f levels of neptunium too high and the empty ones too low, so the real gap may be much wider than r²SCAN's.", "r²SCAN+rVV10 can choose the wrong magnetic order, or give one to a crystal that really has none."], "values": {"mean_charges_e": {"Rb": 0.81, "Ag": 0.31, "Np": 2.01, "S": -1.06}, "charges_of_unlike_sites_e": {"S1": -0.99, "S2": -1.13}, "mean_basin_volumes_Å3": {"Rb": 27.0, "Ag": 18.9, "Np": 19.1, "S": 28.7}}, "structure": {"cell": {"a": 14.947, "b": 4.109, "c": 7.815, "beta": 109.94}, "sites": [["Rb", "4i", 0.1352, 0, 0.5671], ["Ag", "4i", 0.3195, 0, 0.0191], ["Np", "2a", 0, 0, 0], ["S", "4i", 0.1901, 0, 0.1865], ["S", "4i", 0.4892, 0, 0.2299]], "relaxed_in": "r²SCAN+rVV10", "starting_structure": "a calculated one from the Alexandria database"}, "ground_state": {"method": "r²SCAN+rVV10", "program": "our DFT code", "energy_above_hull_meV_per_atom": 0, "magnetic_order": "antiferromagnetic"}, "run_times": {"this_property": ["Our DFT code, r²SCAN+rVV10 single point with Bader charges (18 atoms, 100 k-points, spin-polarised): 4.4 min on 16 vCPUs (Intel Xeon)."]}}